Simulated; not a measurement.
{"formula": "WOBr4", "space_group": "I4", "property": "Raman spectrum", "method": {"name": "harmonic modes at Γ, from force constants by displacements in r²SCAN+rVV10, and Born charges and Raman tensors by perturbation theory in r²SCAN, with Placzek's formula for a powder's areas at 532 nm and 300 K, off resonance", "program": "The DFT code, with our own scripts for the modes, their symmetries and their areas", "known_error": "In our tests on 40 insulators, half of 110 measured Raman lines were met within 1.4%, and nine in ten within 7%; the line of largest area was the one that is measured strongest in 8 of 10 crystals (whose spectra we took from memory), and no efficiency was set against a measured one."}, "notes": ["Strongest means of largest area. Widths aren't calculated, and a narrow line may stand taller.", "Only a few kinds of bond are examined in naming a mode's motion, so it may also stretch others.", "Stability away from Γ wasn't calculated.", "The values leave out spin–orbit coupling.", "The remaining notes are on the crystal's structure and ground state.", "The gap of a halide in r²SCAN+rVV10 is typically 25 to 35% too narrow, by our tests.", "With spin–orbit coupling a gap in r²SCAN+rVV10 is usually too narrow, so it needn't be nearer the real one than the gap without."], "caution": "Some of these results are doubtful; see the notes after them.", "values": {"lines_allowed_by_symmetry": 11, "strongest_line_cm-1": 238, "strongest_line_percent_of_area": 22, "strongest_line_efficiency_1e-9_per_cm_per_sr": 5800, "total_efficiency_1e-9_per_cm_per_sr": 26000, "lines": [{"frequency_cm-1": 63, "symmetry": "A", "area_percent_of_strongest": 12, "kinetic_energy_and_motion": "Br 100%"}, {"frequency_cm-1": 70, "symmetry": "B", "area_percent_of_strongest": 6, "kinetic_energy_and_motion": "Br 100%"}, {"frequency_cm-1": 84, "symmetry": "E", "area_percent_of_strongest": 69, "kinetic_energy_and_motion": "Br 98%"}, {"frequency_cm-1": 97, "symmetry": "E", "area_percent_of_strongest": 2, "kinetic_energy_and_motion": "Br 76%, W 21%"}, {"frequency_cm-1": 116, "symmetry": "A", "area_percent_of_strongest": 67, "kinetic_energy_and_motion": "W 58%, Br 40%"}, {"frequency_cm-1": 138, "symmetry": "B", "area_percent_of_strongest": 56, "kinetic_energy_and_motion": "Br 100%"}, {"frequency_cm-1": 193, "symmetry": "B", "area_percent_of_strongest": 32, "kinetic_energy_and_motion": "Br 100%"}, {"frequency_cm-1": 233, "symmetry": "E", "area_percent_of_strongest": 8, "kinetic_energy_and_motion": "Br 63%, W 37%"}, {"frequency_cm-1": 238, "symmetry": "A", "area_percent_of_strongest": 100, "kinetic_energy_and_motion": "Br 98%"}, {"frequency_cm-1": 353, "symmetry": "E", "area_percent_of_strongest": 3, "kinetic_energy_and_motion": "O 93%"}, {"frequency_cm-1": 734, "symmetry": "A", "area_percent_of_strongest": 99, "kinetic_energy_and_motion": "O 95%; stretches W–O"}], "optical_modes_by_where_symmetry_allows_them": {"Raman": "3B", "Raman and infrared": "4A + 4E"}, "mean_electronic_permittivity": 6.06}, "structure": {"cell": {"a": 9.03, "c": 3.85}, "sites": [["W", "2a", 0, 0, 0], ["O", "2a", 0, 0, 0.4557], ["Br", "8c", 0.0715, 0.7388, 0.9377]], "relaxed_in": "r²SCAN+rVV10", "starting_structure": "a calculated one from the Materials Project"}, "ground_state": {"method": "r²SCAN+rVV10", "program": "dft", "energy_above_hull_meV_per_atom": 0, "magnetic_order": "none"}, "notes_on_the_results": {"notes": ["The line at 734 cm⁻¹ is 99% as strong as the strongest, so a small error could make them change places.", "In the vibration at 238 cm⁻¹, with the largest move of an atom taken as 0.1 Å, the first-order changes of length include +0.10 Å for W–Br (2.46 Å long).", "With a least direct gap of only 1.27 eV in r²SCAN+rVV10, the Raman strengths are rough, and in our test a gap of 1.2 eV gave ZnO the wrong strongest line. They grow fast as a gap narrows, so any error in the gap shows in them, and a laser of 2.33 eV that is near the real gap, or above it, gives other strengths, by resonance.", "Polar modes are given at their transverse frequencies, with only the Raman area that is scattered within about 15 cm⁻¹ of those. Their longitudinal and oblique waves scatter at other frequencies, up to 841 cm⁻¹, and are left out of the lines, the total and the shares."]}, "run_times": {"this_property": ["r²SCAN+rVV10 finite-difference Γ-point phonons with their ground state (6 atoms, 160 k-points): 21 s on 16 vCPUs (AMD EPYC).", "r²SCAN DFPT permittivity and Born charges with their ground state (6 atoms, 160 k-points, further k-points of its own for the field's response): 9 s on 16 vCPUs (AMD EPYC).", "r²SCAN DFPT Raman tensors and χ⁽²⁾ with their ground state (6 atoms, 81 k-points, further k-points of its own for the field's response): 72 s on 16 vCPUs (Intel Xeon).", "Together these used 27 vCPU-minutes."]}}